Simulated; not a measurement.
{"property": "binding of a point defect to a dislocation", "host": "AlN", "host_structure": "wurtzite", "dislocation": "threading edge (a-type) dislocation", "burgers_vector": "1/3⟨11-20⟩, 3.11 Å long", "line": "[0001]", "glide_plane": "{1-100}", "form": "4 ring (rings as seen along the line)", "defect": "Si in place of Al", "series": ["Substitutes for Al, and its vacancy, at the threading edge (a-type) dislocation (4 ring) in AlN, by defect", "Si in place of Al at the dislocations of AlN, by dislocation"], "definition": "The defect's energy in the perfect crystal less that at its best place found at the core, each over the same cell without it, so that a positive value means attraction. The defect is defined by the atoms added and removed, and may take any shape. The main value has the Fermi level at the middle of each method's own gap, and on each side the charge that HSE06 makes stable there, among those found. The cores' own bands keep their filling.", "cell": "A periodic cell of 680 atoms, 10.0 Å long along the line, has two straight dislocations of opposite sign. Each lies 18 Å from the nearest other, and the cell was strained to cancel its mean stress, except along the line. One dislocation takes the defect.", "method": "Plane-wave PAW DFT in our DFT code, at 0 K, with no vibrations or spin–orbit coupling. Every run has a cutoff of 330 eV (the middle of its fade, and below the program's default for many elements) and Gaussian smearing of 0.01 eV. r²SCAN relaxed the structures, at its own lattice. The values in HSE06 and a dielectric-dependent r²SCAN hybrid (23.6% exact exchange, which is 1/ε∞ in r²SCAN) are single points on those. Each supercell's energy follows our DFT code's search for lower electronic states, magnetic ones included. The reference is a perfect supercell of 672 atoms with the same length along the line. Forces are under 0.02 eV/Å, at the k-point (¼, ¼, ¼). Charged cells have Kumagai and Oba's correction, with r²SCAN's static permittivity (a mean of 8.2), and the two cells are aligned by the potential at the atoms farthest from the cores. A charge counts only where our own test finds its carriers bound to the defect, and not spread through the cell or along a core. A carrier that only a hybrid's own relaxation would trap is missed.", "search": "At the core the learned potential PET-MAD made 63 relaxations, from unlike sites and from random leaps. At each charge of the main search another learned potential relaxed 42 starts. DFT relaxed 22 structures: the lowest of those and some sites picked for their strain or bonding, and at other charges its own lowest and some with a bond opened. The perfect crystal was searched likewise, with 3 in DFT.", "known_errors": "This kind of calculation missed its small check against measurements. In Si, r²SCAN binds neutral O 44% and neutral B 90% more strongly than measured, and neutral Au 53% more weakly, though measurements average over sites. A weaker check of sites, mostly against images of nitride alloys, passed with 9 of 10: in eight cases in GaN, AlN and diamond (four from one experiment) r²SCAN puts the solute on the observed side of the core, as its size alone would, and in GaN it picks the dislocation that gathers more Al, but not the one that gathers more Mg. Binding energies in other hosts, and the charge levels, are unchecked. In 15 repeats, a cell with 1.8 times the atoms changed r²SCAN's binding by 0.025 eV (3%) on average, and by up to 0.08 eV (20%) for a charged dopant in GaAs. In 5, a longer line changed it by 0.016 eV (1%) on average. In 29 random cases, two searches from different seeds, one twice as wide and neither with exchanges of atoms, gave main values within 0.05 eV in 25. For a vacancy and an interstitial in SiC they differed by 0.6 and 0.7 eV (19 and 66%). In 6 cases the energy at some charge differed by over 0.1 eV, so the other charges and the levels are less sure. On 67 bindings in 14 semiconductors, r²SCAN in VASP differed by 0.024 eV (2%) on average, and at most by 0.18 eV (43%), for Cu in InP. That leaves out five in which VASP ended in another spin state, and those in which it gave no value. In 58 tests of r²SCAN, PBEsol and RPBE on small cells, these settings gave forces within 0.5% of those at 600 eV with the default cores.", "doubts": ["Some of these results are doubtful; see the notes after them."], "charge": {"at_the_core": 1, "in_the_perfect_crystal": 1}, "binding_energy_eV": {"r²SCAN": 0.84, "HSE06": 0.84, "dielectric-dependent r²SCAN hybrid": 0.88}, "agreement": "All find attraction. They span 0.04 eV, or 5% of their mean size.", "by_charge": {"+1": {"r²SCAN at the core": "4 N at 1.71–1.75 Å, 0.0 μB", "r²SCAN in the perfect crystal": "4 N at 1.77–1.78 Å, 0.0 μB", "binding_eV": {"r²SCAN": 0.84, "HSE06": 0.84}}, "0": {"r²SCAN at the core": "4 N at 1.72–1.75 Å, 1.0 μB", "r²SCAN in the perfect crystal": "leaves electrons in a band"}, "−1": {"r²SCAN at the core": "3 N at 1.74–1.93 Å, 0.0 μB", "r²SCAN in the perfect crystal": "leaves electrons in a band"}, "−2": {"r²SCAN at the core": "3 N at 1.74–1.95 Å, 1.0 μB, but not stable while the clean core is neutral, so the core itself may hold these carriers", "r²SCAN in the perfect crystal": "not calculated"}}, "charge_levels": {"about": "Transitions between the charges that count, in eV above the perfect crystal's valence edge, so with no shallow, hydrogen-like ones. HSE06 has only the charges that r²SCAN makes stable in or near its gap, at the core or in the crystal. The core's are given only within the window in which the clean core stays neutral, as judged by the clean array's bands and by opening a bond to trap two carriers, with like trials of one. Here it's narrowed by a deeper trap, which separate runs found by relaxing a guest's charged form without the guest.", "r²SCAN": {"crystal's_gap": 4.91, "in_the_perfect_crystal": "none found", "window": [0.56, 3.09], "at_the_core": {"+1/0": 2.74, "0/−1": 3.06}, "binding_eV_with_the_Fermi_level_at_the_window's_ends": [0.84, 1.22]}, "HSE06": {"crystal's_gap": 5.59, "in_the_perfect_crystal": "none found", "window": [0.63, 3.72], "at_the_core": {"+1/0": 3.38, "0/−1": 3.58}, "binding_eV_with_the_Fermi_level_at_the_window's_ends": [0.84, 1.32]}}, "by_place": {"about": "r²SCAN's binding at each unlike place that it relaxed, with the charge +1 there and in the perfect crystal. It leaves out 1 where the defect didn't hold that charge or the other dislocation changed, which may be lower.", "columns": ["x from the core's middle (Å)", "y", "the clean site's volume (% over the crystal's)", "nearest atoms", "binding (eV)"], "rows": [[0.0, -2.4, -8.9, "4 N at 1.71–1.75 Å", 0.84], [0.0, -4.2, -8.8, "4 N at 1.71–1.75 Å", 0.73], [2.8, -2.2, -6.6, "4 N at 1.69–1.77 Å", 0.63], [1.3, -1.6, -0.8, "4 N at 1.72–1.79 Å", 0.45], [13.2, -0.7, -1.1, "4 N at 1.77–1.78 Å", 0.07, "between the dislocations"], [-2.0, 1.5, 12.4, "4 N at 1.73–1.87 Å", -0.57], [0.6, -0.1, 8.5, "4 N at 1.76–1.98 Å", -0.78]]}, "structures_in_r²SCAN": {"about": "Of the main states. Atoms are given in Å from the guest, with z along the line, and at the core y normal to {1-100}. The crystal's nearest neighbours are 1.89 Å apart. A Löwdin charge depends on its basis, and suits only a comparison of the two places.", "clean_core": {"period_ang": 4.98, "in_4.98_ang_of_line": {"rings_of_3_4_5_or_7_atoms": {"4": 2}, "atoms_without_their_four_usual_neighbours": {"Al bonded to 5 N": 1, "N bonded to 5 Al": 1}}, "shortest_and_longest_bonds_ang": {"Al–N": [1.82, 2.23]}, "least_and_greatest_bond_angle_deg": [71, 149]}, "at_the_core": {"ang_from_the_core's_middle": 2.4, "side": "the extra half-plane's (compressed)", "clean_site's_Voronoi_volume_percent_over_the_crystal's": -8.9, "clean_site's_neighbours": {"N": 4}, "electron's_potential_energy_at_the_clean_site_over_the_far_atoms'_eV": 0.54, "nearest_atoms": "4 N at 1.71–1.75 Å", "ang_off_its_site": 0.03, "host_atoms_that_moved_over_0.3_bonds": 0, "Lowdin_charge_e": 1.47, "moment_added_to_the_cell_muB": 0.0, "charge_correction_eV": 0.06, "atoms": ["Si 0.00 0.00 0.00", "N 1.25 1.02 -0.57", "N -1.25 1.04 -0.56", "N 0.00 -1.65 -0.57", "N 0.00 -0.08 1.75", "Al -0.01 2.74 -0.05", "Al 2.79 0.21 0.03", "Al -2.79 0.24 0.04", "Al 1.26 1.04 -2.46", "Al -1.25 1.06 -2.46", "Al 1.26 1.05 2.51", "Al -1.25 1.07 2.51", "Al -1.50 -2.60 0.03", "Al 1.49 -2.61 0.03", "Al 0.00 -1.77 -2.47", "Al 0.00 -1.78 2.50", "N 0.00 -0.08 -3.13", "N -2.86 -1.52 -0.58", "N 2.87 -1.54 -0.59", "N 0.00 2.70 1.97", "N 2.77 0.21 1.90", "N -2.77 0.23 1.91"]}, "in_the_perfect_crystal": {"nearest_atoms": "4 N at 1.77–1.78 Å", "ang_off_its_site": 0.02, "host_atoms_that_moved_over_0.3_bonds": 0, "Lowdin_charge_e": 1.47, "moment_added_to_the_cell_muB": 0.0, "charge_correction_eV": 0.06, "atoms": ["Si 0.00 0.00 0.00", "N 1.46 -0.84 -0.57", "N 0.00 1.68 -0.57", "N -1.46 -0.84 -0.57", "N 0.00 0.00 1.78", "Al 1.57 -0.91 2.47", "Al 0.00 1.81 2.47", "Al -1.57 -0.91 2.47", "Al 1.54 -0.89 -2.52", "Al 0.00 1.78 -2.52", "Al -1.54 -0.89 -2.52", "N 0.00 0.00 -3.10", "Al 1.54 -2.70 0.00", "Al 3.11 0.02 0.00", "Al 1.57 2.68 0.00", "Al -1.57 2.68 0.00", "Al -1.54 -2.70 0.00", "Al -3.11 0.02 0.00"]}}, "notes_on_the_results": {"doubts": ["With the guest replaced by Al again, the dislocation relaxed up to 0.46 eV below the clean cell in r²SCAN. In every method such a fall is taken off the binding of each state whose core has changed in that way, which the main one's hasn't. A state that is only about halfway there is unsure by the whole fall, and a level includes any difference between its two charges' falls."]}, "run_times": ["r²SCAN relaxation of the host alone in the dipole's cell, with a search for lower electronic states, in our DFT code (680 atoms): 462 s on 16 vCPUs (AMD EPYC).", "a search of a defect's sites and shapes, with the learned potential PET-MAD, 2 runs (672 to 680 atoms): 222 to 343 s each on 16 vCPUs (Intel Xeon).", "r²SCAN relaxation of the defect in the dipole's cell, with a search for lower electronic states, in our DFT code, 15 runs (680 atoms): 515 to 9,065 s each on 16 vCPUs (AMD EPYC, Intel Xeon).", "relaxations with a learned potential, and not DFT, 7 runs (672 to 680 atoms): 5 to 26 s each on one shared H100.", "r²SCAN relaxation of the defect in the dipole's cell, with a search for lower electronic states, in our DFT code, 7 runs (680 atoms): 26 to 69 s each on one H100.", "r²SCAN relaxation of the host after the guest has left, in the dipole's cell, with a search for lower electronic states, in our DFT code, 6 runs (680 atoms): 23 to 27 s each on one H100.", "HSE06 single point of the defect in the dipole's cell, with a search for lower electronic states, in our DFT code, 4 runs (680 atoms): 39 to 41 s each on one H100.", "HSE06 single point of the host alone in the dipole's cell, with a search for lower electronic states, in our DFT code (680 atoms): 38 s on one H200.", "HSE06 single point of the host after the guest has left, in the dipole's cell, with a search for lower electronic states, in our DFT code (680 atoms): 39 s on one H100.", "r²SCAN relaxation of carriers that the clean core traps, in the dipole's cell, with a search for lower electronic states, in our DFT code, 4 runs (680 atoms): 784 to 5,592 s each on 16 vCPUs (AMD EPYC, Intel Xeon).", "r²SCAN relaxation of the host after the guest has left, in the dipole's cell, with a search for lower electronic states, in our DFT code (680 atoms): 2,333 s on 16 vCPUs (Intel Xeon).", "HSE06 single point of carriers that the clean core traps, in the dipole's cell, with a search for lower electronic states, in our DFT code (680 atoms): 1,411 s on 32 vCPUs (Intel Xeon).", "HSE06 single point of the host after the guest has left, in the dipole's cell, with a search for lower electronic states, in our DFT code (680 atoms): 1,830 s on 32 vCPUs (Intel Xeon).", "dielectric-dependent r²SCAN hybrid single point of the defect in the dipole's cell, with a search for lower electronic states, in our DFT code (680 atoms): 54 s on one H100.", "dielectric-dependent r²SCAN hybrid single point of the host alone in the dipole's cell, with a search for lower electronic states, in our DFT code (680 atoms): 60 s on one H200.", "r²SCAN relaxation of the host alone in the perfect supercell, with a search for lower electronic states, in our DFT code (672 atoms): 371 s on 16 vCPUs (AMD EPYC).", "r²SCAN relaxation of the defect in the perfect supercell, with a search for lower electronic states, in our DFT code, 3 runs (672 atoms): 470 to 1,596 s each on 16 vCPUs (AMD EPYC).", "HSE06 single point of the defect in the perfect supercell, with a search for lower electronic states, in our DFT code (672 atoms): 40 s on one H100.", "HSE06 single point of the host alone in the perfect supercell, with a search for lower electronic states, in our DFT code (672 atoms): 45 s on one H200.", "dielectric-dependent r²SCAN hybrid single point of the defect in the perfect supercell, with a search for lower electronic states, in our DFT code (672 atoms): 52 s on one H100.", "dielectric-dependent r²SCAN hybrid single point of the host alone in the perfect supercell, with a search for lower electronic states, in our DFT code (672 atoms): 54 s on one H200."]}